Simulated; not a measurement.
{"formula": "TbFeO3", "space_group": "Pnma", "property": "relaxed structure and ground state", "method": {"name": "r²SCAN+U (U = 2.5 eV on Fe)", "program": "our DFT code", "in_general": "The crystal is relaxed with density functional theory in our DFT code, a plane-wave PAW code, using r²SCAN+U, with spin. That is r²SCAN, a meta-GGA functional, with Dudarev's U of 1.4 eV on Ti, 1 eV on V, 1 eV on Cr, 1.7 eV on Mn, 2.5 eV on Fe, 2.3 eV on Co, 2.4 eV on Ni, 2.7 eV on Mo and 3 eV on W. DFT starts from a learned potential's guess (PET-MAD or PET-OMat) where that lies near the starting structure, and from the starting structure too where the guess goes far. A few collinear magnetic orders are tried wherever a moment survives, and the relaxation keeps the starting symmetry unless such an order, or an order of the orbitals, lowers it. All this is at 0 K, for perfectly ordered crystals, without zero-point energy, spin–orbit coupling or long-range dispersion forces. Each U acts on the metal's d orbitals, made orthogonal to its neighbours' orbitals. Shinagawa et al. fitted the values to oxides' enthalpies and cathodes' voltages (2026, arXiv:2611.35542), and we refitted V's and Fe's to measured enthalpies, since theirs act on other orbitals and are too strong on these. With a U the d electrons can settle in several states, so our DFT code searches for the lowest within the cell. Where its orbitals have less symmetry than the crystal, the atoms are free to follow. Bonding puts some charge into orbitals that are formally empty, most often under 0.4 of an electron for each orbital and spin, but up to about 0.75 in those that point at the anions around trivalent or tetravalent Mn or Ni. So a d shell's printed occupations add up to more than its ion's count, by about 0.3 for a divalent ion in an oxide, 1 for a trivalent one, 2 for a tetravalent one, and 2 to 4.5 where it is formally empty.", "caveats": ["Holding 4f in the core leaves false steps in formation energy. Beyond La's own error against measurement, our sesquioxides in plain r²SCAN are bound too weakly by 0.4 eV for each Pr, 0.25 for Nd and 0.1 for Sm, and too strongly by up to 0.1 for Tb to Er and 0.2 for Tm.", "The steps are smaller in alloys. The energy above competing phases mostly cancels these steps. A frozen 4f shell overstates the lanthanides' contraction. In our r²SCAN tests against measured cells, insulators' volumes were typically 2% too large with Pr or Nd and 1 to 2% too small with Dy to Tm, against 0.5% too large with Y, La or Lu.", "The reference energies of O₂, F₂, Cl₂ and each metal with a U, and most values of U, were fitted to measured formation enthalpies, which may have included this crystal's.", "Iron's U was chosen here to suit measured enthalpies, one measured voltage and the measured band gap of Fe₂O₃.", "Our PAW files hold the 4f electrons of Tb in the core, as those of a trivalent ion, so its 4f moments and levels are left out unless a method treats that shell by name."]}, "notes": ["Tb is calculated as trivalent, with its 4f electrons held in the core, so their moment and levels are left out. Its PAW file is pslibrary's, regenerated by Quantum ESPRESSO 7.5's atomic code with an added f projector that was set by agreement with VASP.", "Holding 4f in the core leaves false steps in formation energy. Beyond La's own error against measurement, our sesquioxides in plain r²SCAN are bound too weakly by 0.4 eV for each Pr, 0.25 for Nd and 0.1 for Sm, and too strongly by up to 0.1 for Tb to Er and 0.2 for Tm. Gd's and Lu's, with 4f in the valence, are 0.15 and 0.2 too weak on that scale. The steps are smaller in alloys. The energy above competing phases mostly cancels these steps. A frozen 4f shell overstates the lanthanides' contraction. In our r²SCAN tests against measured cells, insulators' volumes were typically 2% too large with Pr or Nd and 1 to 2% too small with Dy to Tm, against 0.5% too large with Y, La or Lu."], "values": {"volume_Å3_per_atom": 11.35, "density_g_per_cm3": 7.69, "band_gap_eV": 2.68, "least_direct_gap_eV": 2.68, "magnetic_order_without_4f_moments": "antiferromagnetic", "net_spin_moment_without_4f_moments_μB_per_formula_unit": 0.0, "largest_atomic_spin_moment_without_4f_moments_μB": 3.94}, "structure": {"cell": {"a": 5.609, "b": 7.638, "c": 5.297}, "sites": [["Tb", "4c", 0.068, 0.25, 0.4812], ["Fe", "4a", 0, 0, 0], ["O", "4c", 0.462, 0.25, 0.6097], ["O", "8d", 0.1967, 0.5566, 0.6942]], "relaxed_in": "r²SCAN+U (U = 2.5 eV on Fe)", "starting_structure": "a measured one from the Crystallography Open Database", "before_relaxation": {"space_group": "Pnma", "cell": {"a": 5.602, "b": 7.635, "c": 5.326}, "sites": [["Tb", "4c", 0.066, 0.25, 0.4815], ["Fe", "4a", 0, 0, 0], ["O", "4c", 0.458, 0.25, 0.61], ["O", "8d", 0.194, 0.553, 0.692]]}}, "measured": ["Measured at an unlisted temperature: a = 5.602 Å, b = 7.635 Å and c = 5.326 Å (Bertaut et al., Solid State Communications, 1967; COD 1008091). The relaxed volume is 0.4% smaller. In the measured cell, the relaxed fractional coordinates put every atom within 0.04 Å of its measured place."], "notes_on_the_results": {"notes": ["Relaxed TbFeO₃: space group Pnma, 20 atoms in the primitive cell, 11.35 Å³ per atom, 7.69 g/cm³", "Neighbours: Tb has 8 O at 2.25 to 2.70 Å [1 more O at 3.19 Å]. Fe has 6 O (4 at 2.01 and 2 at 2.03 Å) [FeO₆ octahedron]. O1 has 2 Fe at 2.01 Å (144° apart) and 2 Tb at 2.25 and 2.31 Å. O2 has 2 Fe at 2.01 and 2.03 Å (145° apart) and 3 Tb (1 at 2.29, 1 at 2.50 and 1 at 2.70 Å). The shortest Tb–Fe distance is 3.09 Å, Tb–Tb 3.72 Å and Fe–Fe 3.82 Å.", "Formation energy: −2.890 eV per atom, from hcp Tb (space group P6_3/mmc), Fe's fitted energy and O₂'s fitted energy.", "Magnetism: antiferromagnetic, with no net moment. Spins are opposed in all of the Fe–Fe pairs at 3.82 Å and in all at 3.86 Å. The spins form alternating (110) layers, 2.3 Å apart. The pairs that O bridges at over 140° are Fe–O–Fe at 3.82 Å (144°) and 3.86 Å (145°), all opposed. The moments within atomic spheres, whose radii are about 0.4 of each atom's shortest bond and so grow with it, are Fe ±3.94 μB. Tb's 4f moment is left out, since its 4f electrons are held in the core.", "This is the lowest state found from 18 collinear starts. On the structure relaxed from parallel spins, rougher runs with fewer k-points give the states these energies in meV per Fe, by the share of Fe–Fe pairs that are opposed: this order (all at 3.83 Å, all at 3.87 Å and none at 5.31 Å), −204; half at 3.83 Å, all at 3.87 Å and none at 5.31 Å, −175; none at 3.83 Å, all at 3.87 Å and none at 5.31 Å, −144; all at 3.83 Å, half at 3.87 Å and none at 5.31 Å, −141; parallel, 0. With each relaxed and with the full k-points, this state lies 209 meV per Fe below parallel spins. The list leaves out further states, from −140 up.", "Occupations of the d shells' natural orbitals, out of 1 for each spin, with U = 2.5 eV on Fe: Fe, majority 1.00 × 3, 0.99 × 2 and minority 0.28, 0.27, 0.10, 0.09 × 2.", "Band gap (r²SCAN+U): 2.68 eV, direct, at the zone-boundary point k = (0, 0.5, 0.5). Here k is in the reciprocal axes of the conventional cell."]}, "run_times": {"this_calculation": ["The learned potential PET-OMat, first guess at the structure, which DFT may not use (20 atoms): 7 s on 4 vCPUs (AMD EPYC).", "Our DFT code, r²SCAN+U single point, 19 runs: from 6 s (20 atoms, 24 k-points, light settings) to 2.9 min (20 atoms, 54 k-points, spin-polarised) on 4 vCPUs, summing to 11 min.", "Our DFT code, r²SCAN+U single point, 5 runs (spin-polarised): from 10 s (40 atoms, 16 k-points, light settings) to 26 s (20 atoms, 180 k-points) on 16 vCPUs, summing to 77 s.", "Our DFT code, r²SCAN+U relaxation, 3 runs (20 atoms, spin-polarised): from 30 s (36 k-points, 7 steps) to 2.1 min (54 k-points, 9 steps) on 16 vCPUs (AMD EPYC), summing to 3.1 min.", "Our DFT code, r²SCAN+U search for the lowest filling of the orbitals (20 atoms, 18 k-points, spin-polarised, light settings): 44 s on 4 vCPUs (AMD EPYC).", "Our DFT code, r²SCAN+U single point with band energies, 2 runs (20 atoms, 180 k-points, spin-polarised): 18 s (bands at 5 k-points) and 58 s (bands at 102 k-points) on 16 vCPUs.", "Together these used 2.3 vCPU-hours."]}}